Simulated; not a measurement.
{"formula": "La2Pd2Zn3", "space_group": "C2/m", "property": "relaxed structure and formation energy", "method": {"name": "r²SCAN", "program": "dft", "known_error": "On alloys and other crystals with few anions or none in our tests, it missed measured formation enthalpies by 0.05 eV per atom and volumes by 1.5% on average. Its competing phases and elements may have used any of our builds. Put on one zero, their energies agreed within 0.13 meV per atom in nine of ten, but about one magnetic run in fifty ended in another state."}, "notes": ["A learned potential took the relaxation's first steps, and DFT finished it. No distortion of lower symmetry was looked for, except any that an order of spins or orbitals brings, so the crystal may be unstable against one.", "The hull is built from a list of measured and predicted phases of these elements, in the same method. Most of those were relaxed by a learned potential and then loosely by DFT, which in a few left the potential's cell as it was.", "In our tests the cohesive energies of 22 transition metals missed by 0.4 eV per atom on average, and a compound carries its elements' errors in proportion.", "The states at the Fermi level are averaged over about 0.1 eV.", "A label such as Zn1 counts that element's sites, in the structure's order.", "The formation energy is relative to double hcp La, fcc Pd (ferromagnetic in r²SCAN, unlike the real metal; the moments lower that metal by about 10 meV per Pd atom) and hcp Zn.", "Our list of phases has no other structure of this formula, so none was compared."], "values": {"formation_energy_eV_per_atom": -0.632, "energy_above_hull_meV_per_atom": 31, "cohesive_energy_eV_per_atom": 3.56, "band_gap_eV": 0.0, "states_at_fermi_level_per_eV_per_atom": 0.52, "unenhanced_sommerfeld_coefficient_mJ_per_K2_per_mol_of_atoms": 1.22, "density_g_per_cm3": 7.82, "volume_Å3_per_atom": 20.84, "magnetic_order": "none", "dimensions_of_bonding": 3, "is_polar": false, "nearest_neighbours_Å": {"Pd–Zn": 2.62, "La–Pd": 2.93}, "neighbours": {"La": "4 Pd (1 at 2.93, 2 at 3.08 and 1 at 3.34 Å), 8 Zn at 3.15 to 3.44 Å and 3 La (1 at 3.72 and 2 at 3.94 Å)", "Pd": "5 Zn (2 at 2.62, 2 at 2.69 and 1 at 2.72 Å), 4 La (1 at 2.93, 2 at 3.08 and 1 at 3.34 Å) and 1 Pd at 3.12 Å", "Zn1": "4 Pd at 2.62 Å, 2 Zn at 2.93 Å and 6 La (2 at 3.37 and 4 at 3.44 Å) [distorted icosahedron]", "Zn2": "3 Pd (2 at 2.69 and 1 at 2.72 Å), 3 Zn (1 at 2.93 and 2 at 2.94 Å) and 5 La (1 at 3.15, 2 at 3.19 and 2 at 3.37 Å)"}, "lowest_mixture_of_other_formulas": [{"formula": "LaPdZn2", "space_group": "Cmcm", "share_of_atoms": 0.571, "formation_energy_eV_per_atom": -0.618, "structure_is_by_analogy": true}, {"formula": "LaPdZn", "space_group": "Pnma", "share_of_atoms": 0.429, "formation_energy_eV_per_atom": -0.723, "structure_is_from": "the Materials Project"}], "energy_above_that_mixture_meV_per_atom": 31}, "structure": {"cell": {"a": 10.3, "b": 4.208, "c": 7.407, "beta": 114.68}, "sites": [["La", "4i", 0.3597, 0, 0.2408], ["Pd", "4i", 0.3678, 0, 0.795], ["Zn", "2a", 0, 0, 0], ["Zn", "4i", 0.1402, 0, 0.4353]], "relaxed_in": "r²SCAN", "before_relaxation": {"source": "a calculated one from the Alexandria database", "space_group": "C2/m", "cell": {"a": 10.251, "b": 4.279, "c": 7.368, "beta": 113.67}, "sites": [["La", "4i", 0.358, 0, 0.2388], ["Pd", "4i", 0.3658, 0, 0.7948], ["Zn", "2a", 0, 0, 0], ["Zn", "4i", 0.1334, 0, 0.4356]]}}, "notes_on_the_results": {"notes": ["The relaxed crystal is itself among the listed phases, one from Alexandria.", "No lower state came from starting with parallel or opposed spins. The first, coarse run had moments, which died in the relaxation."]}, "run_times": {"relaxation_and_ground_state": ["The learned potential PET-MAD, first guess at the structure, which DFT may not use (7 atoms): 18 s on 4 vCPUs (AMD EPYC).", "r²SCAN single point, 8 runs (7 atoms): from 12 s (240 k-points, light settings) to 37 s (240 k-points, spin-polarised, light settings) on 4 vCPUs (AMD EPYC), summing to 2.8 min.", "r²SCAN single point, 5 runs: from 11 s (7 atoms, 672 k-points) to 25 s (14 atoms, 120 k-points, spin-polarised, light settings) on 16 vCPUs (AMD EPYC), summing to 95 s.", "r²SCAN relaxation (7 atoms, 288 k-points, spin-polarised, 6 steps): 33 s on 16 vCPUs (AMD EPYC).", "r²SCAN single point with band energies (7 atoms, 384 k-points, bands at 424 k-points): 12 s on 16 vCPUs (AMD EPYC).", "Together these used 50 vCPU-minutes."]}}